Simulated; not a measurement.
{"formula": "Sn4SbTe3", "space_group": "I4/mmm", "property": "relaxed structure and formation energy", "method": {"name": "r²SCAN+rVV10", "program": "dft", "known_error": "On compounds with a large volume per atom in our tests, it missed measured formation enthalpies by 0.06 eV per atom and volumes by 1.7% on average. Its competing phases and elements may have used any of our builds. Put on one zero, their energies agreed within 0.13 meV per atom in nine of ten, but about one magnetic run in fifty ended in another state."}, "notes": ["A learned potential took the relaxation's first steps, and DFT finished it. No distortion of lower symmetry was looked for, except any that an order of spins or orbitals brings, so the crystal may be unstable against one.", "The values with spin–orbit coupling rest on a further run, with no atom moved. All the others leave it out.", "The hull is built from a list of measured and predicted phases of these elements, in the same method. Most of those were relaxed by a learned potential and then loosely by DFT, which in a few left the potential's cell as it was.", "The states at the Fermi level are averaged over about 0.1 eV.", "A label such as Sn1 counts that element's sites, in the structure's order.", "The formation energy is relative to grey Sn, rhombohedral Sb and trigonal Te.", "Our list of phases has no other structure of this formula, so none was compared."], "structure": {"cell": {"a": 6.233, "c": 12.616}, "sites": [["Sn", "4c", 0, 0.5, 0], ["Sn", "4e", 0, 0, 0.2428], ["Sb", "2a", 0, 0, 0], ["Te", "2b", 0, 0, 0.5], ["Te", "4d", 0, 0.5, 0.25]], "relaxed_in": "r²SCAN+rVV10", "before_relaxation": {"source": "a calculated one from the Alexandria database", "space_group": "I4/mmm", "cell": {"a": 6.3, "c": 12.745}, "sites": [["Sn", "4c", 0, 0.5, 0], ["Sn", "4e", 0, 0, 0.243], ["Sb", "2a", 0, 0, 0], ["Te", "2b", 0, 0, 0.5], ["Te", "4d", 0, 0.5, 0.25]]}}, "values": {"formation_energy_eV_per_atom": -0.194, "energy_above_hull_meV_per_atom": 22, "cohesive_energy_eV_per_atom": 3.22, "band_gap_eV": 0.0, "states_at_fermi_level_per_eV_per_atom": 0.41, "unenhanced_sommerfeld_coefficient_mJ_per_K2_per_mol_of_atoms": 0.96, "density_g_per_cm3": 6.64, "volume_Å3_per_atom": 30.64, "magnetic_order": "none", "formation_energy_with_spin_orbit_eV_per_atom": -0.185, "band_gap_with_spin_orbit_eV": 0.0, "states_at_fermi_level_with_spin_orbit_per_eV_per_atom": 0.41, "dimensions_of_bonding": 3, "is_polar": false, "nearest_neighbours_Å": {"Sn–Sb": 3.06, "Sn–Te": 3.12}, "neighbours": {"Sn1": "2 Sb at 3.12 Å and 4 Te (2 at 3.12 and 2 at 3.15 Å)", "Sn2": "1 Sb at 3.06 Å and 5 Te (4 at 3.12 and 1 at 3.25 Å)", "Sb": "6 Sn (2 at 3.06 and 4 at 3.12 Å) [octahedron]", "Te1": "6 Sn (4 at 3.12 and 2 at 3.25 Å)", "Te2": "6 Sn (4 at 3.12 and 2 at 3.15 Å)"}, "lowest_mixture_of_other_formulas": [{"formula": "SnTe", "space_group": "Fm-3m", "share_of_atoms": 0.75, "formation_energy_eV_per_atom": -0.283, "structure_is_from": "the Materials Project"}, {"formula": "SnSb", "space_group": "C2/m", "share_of_atoms": 0.25, "formation_energy_eV_per_atom": -0.014, "structure_is_by_analogy": true}], "energy_above_that_mixture_meV_per_atom": 22}, "notes_on_the_results": {"notes": ["Through its 4 Te, Sn1 shares edges with 4 Sn, and corners with 12 Sn (Sn–Te–Sn 88 to 180°). Through its 5 Te, Sn2 shares edges with 8 Sn, and corners with 9 Sn (Sn–Te–Sn 88 to 180°). That count leaves out Sb.", "The relaxed crystal is itself among the listed phases, one from Alexandria.", "No lower state came from starting with parallel or opposed spins."]}, "run_times": {"relaxation_and_ground_state": ["The learned potential PET-MAD, first guess at the structure, which DFT may not use (8 atoms): 10 s on 4 vCPUs (Intel Xeon).", "r²SCAN+rVV10 single point, 8 runs: from 3 s (8 atoms, 147 k-points, light settings) to 30 s (16 atoms, 64 k-points, spin-polarised, light settings) on 4 vCPUs, summing to 97 s.", "r²SCAN+rVV10 relaxation, 2 runs (8 atoms): 14 s (147 k-points, 5 steps) and 18 s (392 k-points, 4 steps) on 4 vCPUs.", "r²SCAN+rVV10 single point with band energies (8 atoms, 200 k-points, bands at 99 k-points): 27 s on 4 vCPUs (Intel Xeon Platinum 8488C).", "r²SCAN+rVV10 single point with density of states (8 atoms, 75 k-points, 600-point k-mesh for the density of states): 9 s on 4 vCPUs (Intel Xeon 6975P-C).", "r²SCAN+rVV10+SOC single point with density of states (8 atoms, 75 k-points, 600-point k-mesh for the density of states): 30 s on 4 vCPUs (Intel Xeon 6975P-C).", "Together these used 14 vCPU-minutes."]}}